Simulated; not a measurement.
{"formula": "MgPd5S", "space_group": "P4/mmm", "property": "relaxed structure and formation energy", "method": {"name": "r²SCAN", "program": "dft", "known_error": "On alloys and other crystals with few anions or none in our tests, it missed measured formation enthalpies by 0.05 eV per atom and volumes by 1.5% on average. Its competing phases and elements may have used one too. Put on one zero, their energies agreed within 0.13 meV per atom in nine of ten, but about one magnetic run in fifty ended in another state."}, "notes": ["A learned potential took the relaxation's first steps, and DFT finished it. No distortion of lower symmetry was looked for, except any that an order of spins or orbitals brings, so the crystal may be unstable against one.", "The hull is built from a list of measured and predicted phases of these elements, in the same method. Most of those were relaxed by a learned potential and then loosely by DFT, which in a few left the potential's cell as it was.", "In our tests the cohesive energies of 22 transition metals missed by 0.4 eV per atom on average, and a compound carries its elements' errors in proportion.", "The states at the Fermi level are averaged over about 0.1 eV.", "A label such as Pd1 counts that element's sites, in the structure's order.", "Our list of phases has no other structure of this formula, so none was compared."], "structure": {"cell": {"a": 3.941, "c": 6.867}, "sites": [["Mg", "1a", 0, 0, 0], ["Pd", "1c", 0.5, 0.5, 0], ["Pd", "4i", 0, 0.5, 0.2891], ["S", "1d", 0.5, 0.5, 0.5]], "relaxed_in": "r²SCAN", "before_relaxation": {"source": "a calculated one, made by putting other elements into a structure from the Materials Project or the Crystallography Open Database and relaxing it with the learned potential PET-OMat", "space_group": "P4/mmm", "cell": {"a": 3.962, "c": 6.969}, "sites": [["Mg", "1a", 0, 0, 0], ["Pd", "1c", 0.5, 0.5, 0], ["Pd", "4i", 0, 0.5, 0.2916], ["S", "1d", 0.5, 0.5, 0.5]]}}, "values": {"formation_energy_eV_per_atom": -0.449, "energy_above_hull_meV_per_atom": 30, "cohesive_energy_eV_per_atom": 4.04, "band_gap_eV": 0.0, "states_at_fermi_level_per_eV_per_atom": 0.35, "unenhanced_sommerfeld_coefficient_mJ_per_K2_per_mol_of_atoms": 0.83, "density_g_per_cm3": 9.16, "volume_Å3_per_atom": 15.23, "magnetic_order": "none", "dimensions_of_bonding": 3, "is_polar": false, "nearest_neighbours_Å": {"Pd–S": 2.45, "Mg–Pd": 2.79}, "neighbours": {"Mg": "12 Pd (4 at 2.79 and 8 at 2.80 Å) [cuboctahedron]", "Pd1": "4 Mg at 2.79 Å and 8 Pd at 2.80 Å [cuboctahedron]", "Pd2": "2 S at 2.45 Å (107° apart), 7 Pd (4 at 2.79, 2 at 2.80 and 1 at 2.90 Å) and 2 Mg at 2.80 Å", "S": "8 Pd at 2.45 Å [SPd₈ cube]"}, "shortest_distances_of_other_pairs_Å": {"Mg–Mg": 3.94}, "lowest_mixture_of_other_formulas": [{"formula": "Pd", "share_of_atoms": 0.714}, {"formula": "MgS", "space_group": "Fm-3m", "share_of_atoms": 0.286, "formation_energy_eV_per_atom": -1.677, "structure_is_from": "the Materials Project"}], "energy_above_that_mixture_meV_per_atom": 30}, "notes_on_the_results": {"notes": ["The formation energy is relative to hcp Mg, fcc Pd (ferromagnetic in r²SCAN, unlike the real metal; the moments lower that metal by about 10 meV per Pd atom) and orthorhombic S₈.", "The relaxed crystal is itself among the listed phases, one from OQMD.", "No lower state came from starting with parallel spins."]}, "run_times": {"relaxation_and_ground_state": ["The learned potential PET-MAD, first guess at the structure, which DFT may not use (7 atoms): 10 s on 4 vCPUs (AMD EPYC).", "r²SCAN single point, 5 runs (7 atoms): from 8 s (96 k-points, spin-polarised) to 14 s (810 k-points) on 4 vCPUs (AMD EPYC), summing to 54 s.", "r²SCAN relaxation (7 atoms, 384 k-points, 7 steps): 20 s on 4 vCPUs (AMD EPYC).", "r²SCAN single point with band energies (7 atoms, 392 k-points, bands at 205 k-points): 16 s on 4 vCPUs (AMD EPYC).", "Together these used 6.7 vCPU-minutes."]}}